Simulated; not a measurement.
{"formula": "HfZr4C5", "space_group": "I4/mmm", "property": "optical response and colour of a metal", "method": {"name": "r²SCAN", "program": "dft", "known_error": "In our tests on 21 metals, its reflectance near 633 nm missed the measured one by 4 percentage points in the median, but by 19 to 28 in copper, TiN and AuAl₂, and in an earlier test by 38 in VN."}, "notes": ["The spectrum is that of independent particles, without local fields or spin–orbit coupling. The free electrons' damping isn't calculated, but taken as 0.1 eV. The transitions between bands are smeared by 0.1 eV, and their lifetimes, which would smooth peaks and dips, are left out.", "A reflectance is a flat surface's at normal incidence, and the colour is that of its mirror reflection in daylight. They and ε are means over polarisations. The film is free-standing and has that mean ε, and the sunlight is AM1.5G. The sphere is far smaller than the wavelength, and a value for a range is a mean over photon energy.", "The lowest plasmon is taken as the first energy at which ε₁ rises through zero with an ε₂ under 2, or under 5 if that zero is sharp. The strongest peak of energy loss can lie far higher. Over 8 eV ε₁ often grazes zero, so the plasmon can be many eV wide, and another zero could have counted. Its energy hasn't been tested against measurement."], "values": {"unscreened_plasma_energy_of_free_electrons_eV": 3.18, "polarisation_of_plasmon_and_onset": "none, as they are those of the mean ε", "lowest_plasmon_eV": 16.11, "interband_onset_eV": null, "reflectance_percent": {"450 nm": 39, "550 nm": 43, "633 nm": 46, "650 nm": 46}, "permittivity_at_633_nm": {"ε1": 3.6, "ε2": 15}, "interband_ε2": {"0.5 eV": 30, "0.75 eV": 32, "1 eV": 25, "1.25 eV": 20, "1.5 eV": 18, "2 eV": 15, "3 eV": 10, "5 eV": 9.4}, "colour_CIELAB": {"L*": 72, "a*": 1, "b*": 5, "C*": 5}, "sunlight_absorbed_by_an_opaque_piece_percent": 52, "daylight_through_a_10_nm_film_percent": 32, "width_of_hyperbolic_range_eV": 0.0, "absorption_of_a_small_sphere_in_water_um2_per_um3": {"400 to 700 nm": 16, "700 to 1350 nm": 6.5}, "mean_interband_ε2_from_800_to_2500_nm": 25}, "structure": {"cell": {"a": 3.321, "c": 23.494}, "sites": [["Hf", "2a", 0, 0, 0], ["Zr", "4e", 0, 0, 0.1998], ["Zr", "4e", 0, 0, 0.4006], ["C", "2b", 0, 0, 0.5], ["C", "4e", 0, 0, 0.099], ["C", "4e", 0, 0, 0.3002]], "relaxed_in": "r²SCAN", "starting_structure": "a calculated one from the Alexandria database"}, "ground_state": {"method": "r²SCAN", "program": "dft", "energy_above_hull_meV_per_atom": 3, "magnetic_order": "none"}, "notes_on_the_results": {"notes": ["The mean ε₁ first rises through zero at 0.64 eV, but with an ε₂ of 36 that is too damped to count as a plasmon. The lowest zero that is sharp, or has little loss, is the plasmon at 16.11 eV.", "The mean ε₂ of the transitions between bands is already over 1 at 0.3 eV, the lowest energy that is looked at, so no onset is given. A clear window, in which it stays under 1 just above the plasmon, is looked for only where the plasmon lies under 5 eV.", "The absorption of a small sphere of it in water has no strong, clear peak between 0.5 and 5 eV, but rises to 42 μm² per μm³ by 5 eV. The sphere's plasmon needs ε₁ near −3.5 and a small ε₂.", "From 7.79 eV to 7.95 eV, ε₁ is negative for one polarisation and positive for another. But to count as hyperbolic it has to be larger in size than ε₂ in both, and no such range is 0.05 eV wide. Within that stretch it comes nearest at 7.88 eV, where ε is 0.28 + 6.2i across c and −0.09 + 6.6i along c."]}, "run_times": {"this_property": ["r²SCAN single point with independent-particle optics (10 atoms, 484 k-points, 67 empty bands): 20 min on 4 vCPUs (AMD EPYC)."]}}